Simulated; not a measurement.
{"formula": "GdCrS3", "space_group": "Pnma", "property": "band gap", "method": {"name": "HSE06, without phonons or spin–orbit coupling", "program": "dft", "known_error": "In our tests on 44 magnetic insulators of 3d metals, HSE06 missed the measured gap, mostly an edge of absorption, by 0.7 eV on average, and was usually too wide."}, "notes": ["HSE06 can open a false gap in a magnetic chalcogenide, pnictide or intermetallic compound of V, Cr, Fe, Co or Ni that is really a metal, or make a real gap far too wide: in one of our tests three times the measured one.", "HSE06 with spin–orbit coupling isn't set up here for magnets.", "The remaining notes are on the crystal's structure and ground state.", "r²SCAN can choose the wrong magnetic order, or give one to a crystal that really has none."], "caution": "The crystal's structure or ground state is in some doubt; see the notes after the results.", "values": {"band_gap_eV": 1.09, "gap_type": "direct", "valence_top_at": "Γ", "conduction_bottom_at": "Γ", "least_direct_gap_eV": 1.09, "band_gap_with_spin_orbit_eV": null}, "structure": {"cell": {"a": 7.646, "b": 3.728, "c": 12.942}, "sites": [["Gd", "4c", 0.0906, 0.25, 0.1715], ["Cr", "4c", 0.3444, 0.25, 0.9495], ["S", "4c", 0.1932, 0.25, 0.7894], ["S", "4c", 0.3403, 0.25, 0.5069], ["S", "4c", 0.4844, 0.25, 0.1122]], "relaxed_in": "r²SCAN", "starting_structure": "a guess, made by putting other elements into another crystal's structure, and relaxing or resizing it with learned potentials"}, "ground_state": {"method": "r²SCAN", "program": "dft", "energy_above_hull_meV_per_atom": 11, "band_gap_eV": 0.66, "magnetic_order": "antiferromagnetic", "kind_of_order_is_decided_in_this_method": false}, "notes_on_the_results": {"notes": ["The remaining notes are on the crystal's structure and ground state.", "The magnetic order is undecided, since the lowest states are too close to rank with confidence.", "Against the structure on which the magnetic orders were first compared, the lowest one's relaxation strains the crystal by up to 2.8% and shifts atoms by up to 0.11 Å."]}, "run_times": {"this_property": ["HSE06 single point with band energies, 2 runs (20 atoms, 24 k-points, bands at 3 k-points, spin-polarised): 2.0 min each on 16 vCPUs (Intel Xeon).", "PBEsol+U single point, 6 runs (20 atoms, 8 k-points, spin-polarised): 8 to 18 s each on 4 vCPUs (Intel Xeon), summing to 88 s.", "PBEsol+U search for the lowest filling of the orbitals (20 atoms, 8 k-points, spin-polarised, light settings): 95 s on 4 vCPUs (Intel Xeon).", "Together these used 77 vCPU-minutes."]}}